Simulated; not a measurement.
{"formula": "Bi2SeS2", "space_group": "Immm", "property": "band gap under pressure", "method": {"name": "r²SCAN+rVV10, from cells of slightly less and more volume with the shape and atoms relaxed, at 0 K", "program": "dft", "known_error": "In our tests of r²SCAN on nine mostly stiff crystals without moments, the gap's dE/d ln V was on average 1.0 eV from the measured one and its dE/dP 7 meV per GPa, though a soft crystal's error per GPa can be many times that."}, "notes": ["The remaining notes are on the crystal's structure and ground state.", "The ground state's two gaps alone don't show whether spin–orbit coupling has inverted the bands.", "Without spin–orbit coupling, the gap in r²SCAN+rVV10 of a compound of Pb, Bi or Po can be far wider than the real one, as it is in PbTe and Bi₂Te₃.", "With spin–orbit coupling a gap in r²SCAN+rVV10 is usually too narrow, unless the bands are inverted, so it needn't be nearer the real one than the gap without."], "caution": "Some of these results are doubtful; see the notes after them.", "structure": {"cell": {"a": 4.084, "b": 5.56, "c": 12.974}, "sites": [["Bi", "4i", 0, 0, 0.1607], ["Se", "2b", 0, 0.5, 0.5], ["S", "4j", 0.5, 0, 0.3082]], "relaxed_in": "r²SCAN+rVV10", "starting_structure": "a calculated one from the Open Quantum Materials Database"}, "values": {"gap_slope_with_pressure_meV_per_GPa": null, "gap_slope_with_log_volume_eV": null, "least_direct_gap_slope_with_log_volume_eV": 3.79, "hydrostatic_bulk_modulus_GPa": 35.7}, "ground_state": {"method": "r²SCAN+rVV10", "program": "dft", "energy_above_hull_meV_per_atom": 81, "band_gap_eV": 1.05, "band_gap_with_spin_orbit_eV": 0.32, "magnetic_order": "none"}, "notes_on_the_results": {"notes": ["With 2% less and more volume (steps of 0.02 in ln V), and the shape and atoms relaxed, the pressure changes by +0.71 and −0.72 GPa, which is a bulk modulus of 35.7 GPa. Each 1% of volume changes a by 0.21%, b by 0.05% and c by 0.74%.", "The r²SCAN+rVV10 gap changes by −65 meV when squeezed and by −10 meV when stretched. Those make no single slope, as the bottom of the conduction bands moves to another k-point when stretched. The squeezed side alone gives a dE/d ln V of 3.25 eV and the stretched side −0.52, and neither counts as a result.", "The least direct gap changes by −77 meV when squeezed and by +74 meV when stretched, so its dE/d ln V is 3.79 eV and its dE/dP is −106.1 meV per GPa.", "Spin–orbit coupling more than halves the gap in r²SCAN+rVV10, so these values, which leave it out, may be far off.", "The remaining notes are on the crystal's structure and ground state.", "The crystal's relaxation began in space group Pnnm with 10 atoms in the primitive cell, and ended within 0.03 Å of the higher symmetry of space group Immm.", "Another structure of this formula, one built by analogy with a form of Bi₂Te₂Se, in space group R-3m, lies 39 meV per atom below the crystal."]}, "run_times": {"this_property": ["r²SCAN+rVV10 relaxation in a fixed cell, 8 runs (5 atoms, 243 k-points): from 6 s (1 step) to 10 s (3 steps) on 16 vCPUs (AMD EPYC), summing to 70 s.", "r²SCAN+rVV10 single point with band energies, 3 runs (5 atoms, 64 k-points, bands at 46 k-points): 8 to 9 s each on 4 vCPUs (AMD EPYC), summing to 26 s.", "Together these used 20 vCPU-minutes."]}}